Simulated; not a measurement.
{"formula": "LaSc2Pd3", "space_group": "P4/mmm", "property": "electric field gradients and quadrupole couplings", "method": {"name": "r²SCAN", "program": "our DFT code", "known_error": "In our tests on 74 crystals, 83 quadrupole couplings of various elements lay typically 10% from the measured ones, and within 25% four times in five, though small ones can be far off."}, "notes": ["The gradients are for atoms at rest. Vzz is the tensor's principal value of largest size. A coupling is the size of eQVzz/h, for the isotope's tabulated quadrupole moment Q (Stone, IAEA, INDC(NDS)-0833, 2021). A site's number counts its element's sites in the structure's order."], "caution": "Some of these results are doubtful; see the notes after them.", "structure": {"cell": {"a": 3.353, "c": 10.592}, "sites": [["La", "1a", 0, 0, 0], ["Sc", "2g", 0, 0, 0.3455], ["Pd", "1d", 0.5, 0.5, 0.5], ["Pd", "2h", 0.5, 0.5, 0.2087]], "relaxed_in": "r²SCAN", "starting_structure": "a calculated one from the Alexandria database"}, "values": {"sites": {"La": {"Vzz_1e21_V_per_m2": -20.3, "asymmetry": 0.0, "isotope": "139La", "quadrupole_coupling_size_MHz": 101, "highest_NQR_line_MHz": 21.6}, "Sc": {"Vzz_1e21_V_per_m2": 1.6, "asymmetry": 0.0, "Vzz_axis": "along c", "isotope": "45Sc", "quadrupole_coupling_size_MHz": 8.53, "highest_NQR_line_MHz": 1.83}, "Pd1": {"Vzz_1e21_V_per_m2": -5.08, "asymmetry": 0.0, "isotope": "105Pd", "quadrupole_coupling_size_MHz": 81.1, "highest_NQR_line_MHz": 24.3}, "Pd2": {"Vzz_1e21_V_per_m2": -4.42, "asymmetry": 0.0, "isotope": "105Pd", "quadrupole_coupling_size_MHz": 70.6, "highest_NQR_line_MHz": 21.2}}}, "ground_state": {"method": "r²SCAN", "program": "our DFT code", "energy_above_hull_meV_per_atom": 40, "magnetic_order": "none"}, "notes_on_the_results": {"notes": ["The gradient at Pd1 and Pd2 is what is left of large parts that cancel. In our repeats of gradients over 0.3 × 10²¹ V/m² that passed our other checks, our DFT code's and VASP's sizes differed by over a quarter at 3 of 36 sites of Pd and 12 of 55 of Pt.", "At La, Pd1 and Pd2, a coarser mesh of k-points may change the gradient by up to a quarter, or by 0.04 × 10²¹ V/m² where it is small."]}, "run_times": {"this_property": ["Our DFT code, r²SCAN single point with electric field gradients (6 atoms, 3,240 k-points): 14 s on 16 vCPUs (AMD EPYC).", "Our DFT code, r²SCAN single point with electric field gradients (6 atoms, 1,536 k-points): 24 s on 4 vCPUs (AMD EPYC).", "Together these used 5.3 vCPU-minutes."]}}